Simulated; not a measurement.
{"formula": "NaAgSn2Br6", "space_group": "R3", "property": "Bader charges", "method": {"name": "r²SCAN+rVV10, with Bader's analysis of the density", "program": "our DFT code", "known_error": "In our tests on over 100 crystals, our DFT code's and VASP's mean charges of an element differed by 0.01 e in the median, and by about 0.3 e at most, in perchlorates, where our DFT code's match a calculation with all the electrons."}, "notes": ["A Bader charge is not an oxidation state: in a salt it's usually smaller, and in an alloy it also counts how the atoms share the space.", "Our own script averages the atoms' charges, and gives any maximum of the density on a bond between two like atoms of a non-metal or metalloid to those atoms.", "The values leave out spin–orbit coupling.", "The remaining notes are on the crystal's structure and ground state.", "r²SCAN+rVV10 puts Cu's and Ag's filled d levels too high, so such a compound's gap is typically 1 to 2 eV too narrow, and can close.", "With spin–orbit coupling a gap in r²SCAN+rVV10 is usually too narrow, so it needn't be nearer the real one than the gap without."], "values": {"mean_charges_e": {"Na": 0.87, "Ag": 0.54, "Sn": 1.2, "Br": -0.63}, "mean_basin_volumes_Å3": {"Na": 9.4, "Ag": 20.8, "Sn": 25.1, "Br": 38.5}}, "structure": {"cell": {"a": 7.486, "c": 19.587}, "sites": [["Na", "3a", 0, 0, 0], ["Ag", "3a", 0, 0, 0.4956], ["Sn", "3a", 0, 0, 0.1919], ["Sn", "3a", 0, 0, 0.6894], ["Br", "9b", 0.0238, 0.7175, 0.5987], ["Br", "9b", 0.0262, 0.3106, 0.1008]], "relaxed_in": "r²SCAN+rVV10", "starting_structure": "a calculated one from the Alexandria database"}, "ground_state": {"method": "r²SCAN+rVV10", "program": "our DFT code", "energy_above_hull_meV_per_atom": 39, "magnetic_order": "none"}, "run_times": {"this_property": ["Our DFT code, r²SCAN+rVV10 single point with Bader charges (10 atoms, 5×5×5 k-mesh): 41 s on 4 vCPUs (AMD EPYC)."]}}